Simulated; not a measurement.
{"formula": "VNi2", "space_group": "Cmcm", "property": "relaxed structure and formation energy", "method": {"name": "r²SCAN", "program": "dft", "known_error": "On magnetic metals in our tests, it missed measured formation enthalpies by 0.08 eV per atom and volumes by 2% on average. Its competing phases and elements may have used any of our builds. Put on one zero, their energies agreed within 0.13 meV per atom in nine of ten, but about one magnetic run in fifty ended in another state."}, "notes": ["A learned potential took the relaxation's first steps, and DFT finished it. No distortion of lower symmetry was looked for, except any that an order of spins or orbitals brings, so the crystal may be unstable against one.", "The hull is built from a list of measured and predicted phases of these elements, in the same method. Most of those were relaxed by a learned potential and then loosely by DFT, which in a few left the potential's cell as it was.", "In our tests the cohesive energies of 22 transition metals missed by 0.4 eV per atom on average, and a compound carries its elements' errors in proportion.", "The states at the Fermi level are averaged over about 0.1 eV.", "A label such as Ni1 counts that element's sites, in the structure's order.", "The formation energy is relative to bcc V and ferromagnetic fcc Ni.", "r²SCAN can give a metal moments that are too large, or that the real one lacks, and can choose the wrong order."], "caution": "Some of these results are doubtful; see the notes after them.", "structure": {"cell": {"a": 3.482, "b": 10.925, "c": 3.545}, "sites": [["V", "4c", 0, 0.0914, 0.25], ["Ni", "4c", 0, 0.4203, 0.25], ["Ni", "4c", 0, 0.7497, 0.25]], "relaxed_in": "r²SCAN", "before_relaxation": {"source": "a calculated one from the Alexandria database", "space_group": "Cmcm", "cell": {"a": 3.456, "b": 11.156, "c": 3.603}, "sites": [["V", "4c", 0, 0.0937, 0.25], ["Ni", "4c", 0, 0.4239, 0.25], ["Ni", "4c", 0, 0.7516, 0.25]]}}, "values": {"formation_energy_eV_per_atom": -0.176, "energy_above_hull_meV_per_atom": 50, "cohesive_energy_eV_per_atom": 4.84, "band_gap_eV": 0.0, "states_at_fermi_level_per_eV_per_atom": 0.82, "unenhanced_sommerfeld_coefficient_mJ_per_K2_per_mol_of_atoms": 1.93, "density_g_per_cm3": 8.29, "volume_Å3_per_atom": 11.24, "magnetic_order": "ferromagnetic", "kind_of_order_is_decided_in_this_method": false, "net_moment_μB_per_formula_unit": 1.08, "dimensions_of_bonding": 3, "is_polar": false, "nearest_neighbours_Å": {"V–Ni": 2.45, "Ni–Ni": 2.48}, "neighbours": {"V": "10 Ni at 2.45 to 2.55 Å and 2 V at 2.67 Å [cuboctahedron]", "Ni1": "6 Ni (2 at 2.48, 2 at 2.55 and 2 at 2.57 Å) and 6 V (4 at 2.49 and 2 at 2.55 Å) [cuboctahedron]", "Ni2": "4 V (2 at 2.45 and 2 at 2.48 Å) and 8 Ni (4 at 2.48, 2 at 2.55 and 2 at 2.57 Å) [cuboctahedron]"}, "lowest_mixture_of_other_formulas": [{"formula": "VNi3", "space_group": "I4/mmm", "share_of_atoms": 0.762, "formation_energy_eV_per_atom": -0.223, "structure_is_from": "the Materials Project"}, {"formula": "V3Ni2", "space_group": "P2/m", "share_of_atoms": 0.238, "formation_energy_eV_per_atom": -0.192, "structure_is_from": "the Materials Project"}], "energy_above_that_mixture_meV_per_atom": 40}, "measured": ["Measured on VNi2 (Immm): volume 11.57 Å³/atom (diffraction)."], "notes_on_the_results": {"notes": ["The crystal lies 50 meV per atom above another structure of this formula, a measured one (COD 1523674) in space group Immm. That structure has a formation energy of −0.226 eV per atom and 11.1 Å³ per atom, and is listed with 3 atoms in its primitive cell. On its own mesh of k-points, that structure's gap is zero in r²SCAN.", "The magnetic order is undecided, since the lowest states are too close to rank with confidence."]}, "run_times": {"relaxation_and_ground_state": ["The learned potential PET-OMat, first guess at the structure, which DFT may not use (6 atoms): 7 s on 4 vCPUs (AMD EPYC).", "r²SCAN single point, 10 runs: from 11 s (6 atoms, 480 k-points, light settings) to 46 s (6 atoms, 1,344 k-points, spin-polarised) on 4 vCPUs (Intel Xeon), summing to 4.1 min.", "r²SCAN single point, 9 runs (spin-polarised): from 8 s (12 atoms, 240 k-points, light settings) to 4.5 min (24 atoms, 384 k-points) on 16 vCPUs (Intel Xeon), summing to 7.1 min.", "r²SCAN relaxation, 4 runs (spin-polarised): from 18 s (6 atoms, 576 k-points, 6 steps) to 2.2 min (24 atoms, 160 k-points, 6 steps) on 16 vCPUs (Intel Xeon), summing to 3.4 min.", "r²SCAN single point (12 atoms, 240 k-points, spin-polarised, light settings): 76 s on 16 vCPUs (Intel Xeon).", "r²SCAN single point with band energies (6 atoms, 1,536 k-points, bands at 532 k-points, spin-polarised): 21 s on 16 vCPUs (Intel Xeon).", "Together these used 3.5 vCPU-hours."]}}